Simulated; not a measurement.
{"formula": "TlSb4F13", "space_group": "I-4", "property": "Bader charges", "method": {"name": "r²SCAN, with Bader's analysis of the density", "program": "our DFT code", "known_error": "In our tests on over 100 crystals, our DFT code's and VASP's mean charges of an element differed by 0.01 e in the median, and by about 0.3 e at most, in perchlorates, where our DFT code's match a calculation with all the electrons."}, "notes": ["A Bader charge is not an oxidation state: in a salt it's usually smaller, and in an alloy it also counts how the atoms share the space.", "Our own script averages the atoms' charges, and gives any maximum of the density on a bond between two like atoms of a non-metal or metalloid to those atoms.", "The values leave out spin–orbit coupling.", "The remaining notes are on the crystal's structure and ground state.", "Without spin–orbit coupling, the gap in r²SCAN of a halide of Tl or Pb is typically about 10% too narrow."], "values": {"mean_charges_e": {"Tl": 0.94, "Sb": 2.24, "F": -0.76}, "mean_basin_volumes_Å3": {"Tl": 30.7, "Sb": 18.1, "F": 15.0}}, "structure": {"cell": {"a": 9.559, "c": 6.564}, "sites": [["Tl", "2a", 0, 0, 0], ["Sb", "8g", 0.0218, 0.3003, 0.4958], ["F", "2c", 0, 0.5, 0.25], ["F", "8g", 0.0736, 0.8489, 0.6542], ["F", "8g", 0.0813, 0.3676, 0.904], ["F", "8g", 0.0993, 0.7653, 0.2774]], "relaxed_in": "r²SCAN", "starting_structure": "a measured one from the Crystallography Open Database"}, "ground_state": {"method": "r²SCAN", "program": "our DFT code", "energy_above_hull_meV_per_atom": 0, "magnetic_order": "none"}, "run_times": {"this_property": ["Our DFT code, r²SCAN single point with Bader charges (18 atoms, 160 k-points): 32 s on 4 vCPUs (AMD EPYC)."]}}